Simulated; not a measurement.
{"formula": "PdCu2Sn4", "space_group": "R-3m", "property": "relaxed structure and formation energy", "method": {"name": "r²SCAN", "program": "dft", "known_error": "On alloys and other crystals with few anions or none in our tests, it missed measured formation enthalpies by 0.05 eV per atom and volumes by 1.5% on average. Its competing phases and elements may have used any of our builds. Put on one zero, their energies agreed within 0.13 meV per atom in nine of ten, but about one magnetic run in fifty ended in another state."}, "notes": ["A learned potential took the relaxation's first steps, and DFT finished it. No distortion of lower symmetry was looked for, except any that an order of spins or orbitals brings, so the crystal may be unstable against one.", "The values with spin–orbit coupling rest on a further run, with no atom moved. All the others leave it out.", "The hull is built from a list of measured and predicted phases of these elements, in the same method. Most of those were relaxed by a learned potential and then loosely by DFT, which in a few left the potential's cell as it was.", "In our tests the cohesive energies of 22 transition metals missed by 0.4 eV per atom on average, and a compound carries its elements' errors in proportion.", "The states at the Fermi level are averaged over about 0.1 eV.", "A label such as Sn1 counts that element's sites, in the structure's order.", "The formation energy is relative to fcc Pd (ferromagnetic in r²SCAN, unlike the real metal; the moments lower that metal by about 10 meV per Pd atom), fcc Cu and grey Sn.", "Our list of phases has no other structure of this formula, so none was compared.", "r²SCAN puts grey tin, the reference for Sn, about 0.1 eV per atom too far below white tin, the metal (against the real difference in Mehl et al., arXiv:2010.07168). So a metal's formation energy can be about 0.1 eV too high for each Sn atom, as our fit to measured intermetallics also finds, with a wide scatter. That changes its energy above the hull only where elemental Sn is a competing phase."], "values": {"formation_energy_eV_per_atom": -0.097, "energy_above_hull_meV_per_atom": 48, "cohesive_energy_eV_per_atom": 3.66, "band_gap_eV": 0.0, "states_at_fermi_level_per_eV_per_atom": 0.35, "unenhanced_sommerfeld_coefficient_mJ_per_K2_per_mol_of_atoms": 0.82, "density_g_per_cm3": 8.24, "volume_Å3_per_atom": 20.4, "magnetic_order": "none", "formation_energy_with_spin_orbit_eV_per_atom": -0.093, "band_gap_with_spin_orbit_eV": 0.0, "states_at_fermi_level_with_spin_orbit_per_eV_per_atom": 0.35, "dimensions_of_bonding": 3, "is_polar": false, "nearest_neighbours_Å": {"Pd–Cu": 2.62, "Cu–Sn": 2.65, "Pd–Sn": 2.77}, "neighbours": {"Pd": "2 Cu at 2.62 Å and 6 Sn at 2.77 Å", "Cu": "1 Pd at 2.62 Å and 7 Sn (3 at 2.65, 1 at 2.79 and 3 at 2.83 Å)", "Sn1": "4 Cu (3 at 2.65 and 1 at 2.79 Å) and 6 Sn (3 at 3.08 and 3 at 3.40 Å)", "Sn2": "3 Pd at 2.77 Å, 3 Cu at 2.83 Å and 6 Sn (3 at 3.40 and 3 at 3.52 Å)"}, "lowest_mixture_of_other_formulas": [{"formula": "PdSn2", "space_group": "Fm-3m", "share_of_atoms": 0.429, "formation_energy_eV_per_atom": -0.338, "structure_is_by_analogy": true}, {"formula": "Cu", "share_of_atoms": 0.286}, {"formula": "Sn", "share_of_atoms": 0.286}], "energy_above_that_mixture_meV_per_atom": 48}, "structure": {"cell": {"a": 4.282, "c": 26.986}, "sites": [["Pd", "3a", 0, 0, 0], ["Cu", "6c", 0, 0, 0.0972], ["Sn", "6c", 0, 0, 0.2006], ["Sn", "6c", 0, 0, 0.3798]], "relaxed_in": "r²SCAN", "before_relaxation": {"source": "a calculated one from the Alexandria database", "space_group": "R-3m", "cell": {"a": 4.338, "c": 27.241}, "sites": [["Pd", "3a", 0, 0, 0], ["Cu", "6c", 0, 0, 0.0974], ["Sn", "6c", 0, 0, 0.2007], ["Sn", "6c", 0, 0, 0.38]]}}, "notes_on_the_results": {"notes": ["The PdSn₂ in the mixture lies 7 meV per atom below a measured form, which is in space group I4_1/acd (COD 1536200).", "No lower state came from starting with parallel spins."]}, "run_times": {"relaxation_and_ground_state": ["The learned potential PET-MAD, first guess at the structure, which DFT may not use (7 atoms): 12 s on 4 vCPUs (AMD EPYC).", "r²SCAN single point, 5 runs (7 atoms): from 10 s (81 k-points, spin-polarised) to 20 s (722 k-points) on 4 vCPUs (Intel Xeon), summing to 68 s.", "r²SCAN relaxation (7 atoms, 338 k-points, 4 steps): 20 s on 4 vCPUs (Intel Xeon).", "r²SCAN relaxation (7 atoms, 722 k-points, 4 steps): 7 s on 16 vCPUs (AMD EPYC).", "r²SCAN single point with band energies (7 atoms, 392 k-points, bands at 156 k-points): 26 s on 4 vCPUs (Intel Xeon).", "r²SCAN single point with density of states (7 atoms, 196 k-points, 1,568-point k-mesh for the density of states): 18 s on 4 vCPUs (Intel Xeon).", "r²SCAN+SOC single point with density of states (7 atoms, 196 k-points, 1,568-point k-mesh for the density of states): 39 s on 16 vCPUs (Intel Xeon).", "Together these used 22 vCPU-minutes."]}}